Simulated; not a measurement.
{"formula": "RhTeS2", "space_group": "R-3m", "property": "plasma frequency and Fermi velocity", "method": {"name": "r²SCAN", "program": "The DFT code and BoltzTraP2 26.3.1", "known_error": "In our tests on 28 metals, its plasma frequencies missed the measured ones by 13% in the median and were mostly too high, most of all in the magnets Fe and FeSn, at 1.7 and 2.6 times the measured."}, "notes": ["BoltzTraP2 interpolated the bands from 256 irreducible k-points. The sums over the Fermi surface are at 300 K, without spin–orbit coupling. The plasma frequency is Drude's, unscreened. All electrons are taken to have one mean free path λ, which isn't calculated. Correlations that make electrons heavier are left out."], "structure": {"cell": {"a": 3.571, "c": 23.022}, "sites": [["Rh", "3a", 0, 0, 0], ["Te", "3b", 0, 0, 0.5], ["S", "6c", 0, 0, 0.3847]], "relaxed_in": "r²SCAN", "starting_structure": "a calculated one from the Alexandria database"}, "values": {"plasma_frequency_eV": 4.04, "rms_fermi_velocity_1e5_m_per_s": 6.79, "resistivity_times_mean_free_path_1e-16_ohm_m2": 21.6, "lowest_plasma_frequency_eV": 1.84, "highest_plasma_frequency_eV": 4.78, "resistivity_times_mean_free_path_along_best_axis_1e-16_ohm_m2": 15.8, "resistivity_times_mean_free_path_along_worst_axis_1e-16_ohm_m2": 81.1}, "ground_state": {"method": "r²SCAN", "program": "dft", "energy_above_hull_meV_per_atom": 92, "magnetic_order": "none"}, "notes_on_the_results": {"notes": ["The plasma frequency is 4.78 eV in the ab plane and 1.84 along c, with a root mean square of 4.04. On their own k-mesh, these sums have 0.29 states per eV and atom at the Fermi level.", "The resistivity times λ is 15.8 × 10⁻¹⁶ Ω m² in the ab plane and 81.1 along c, with a harmonic mean of 21.6."]}, "run_times": {"this_property": ["r²SCAN single point with band energies, 3 runs (4 atoms, 578 k-points): from 14 s (bands at 111 k-points) to 19 s (bands at 320 k-points) on 4 vCPUs (Intel Xeon), summing to 52 s.", "BoltzTraP2, band interpolation and Boltzmann transport, 2 runs (4 atoms, 3 bands): 5 s (111 irreducible k-points) and 5 s (256 irreducible k-points) on 4 vCPUs (AMD EPYC).", "Together these used 4.1 vCPU-minutes."]}}